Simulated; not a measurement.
{"formula": "CsSbS2", "space_group": "P2_1/c", "property": "relaxed structure and ground state", "method": {"name": "optB88-vdW", "program": "VASP 6.6.1", "in_general": "The crystal is relaxed with density functional theory in VASP, a plane-wave PAW code, using optB88-vdW, a nonlocal van der Waals functional, with spin. DFT starts from a learned potential's guess (PET-MAD or PET-OMat) where that lies near the starting structure, and from the starting structure too where the guess goes far. A few collinear magnetic orders are tried wherever a moment survives, and the relaxation keeps the starting symmetry unless such an order lowers it. All this is at 0 K, for perfectly ordered crystals, without zero-point energy, spin–orbit coupling or a Hubbard U. VASP gives the energies, forces and stresses, and our own optimiser moves the atoms and the cell, with the stress corrected for the finite cutoff."}, "values": {"volume_Å3_per_atom": 32.69, "density_g_per_cm3": 4.05, "formation_energy_eV_per_atom": -0.849, "band_gap_eV": 1.75, "least_direct_gap_eV": 1.95, "magnetic_order": "none"}, "structure": {"cell": {"a": 7.625, "b": 9.762, "c": 7.184, "beta": 102.06}, "sites": [["Cs", "4e", 0.1523, 0.0682, 0.2882], ["Sb", "4e", 0.4056, 0.6654, 0.3563], ["S", "4e", 0.1844, 0.7463, 0.5426], ["S", "4e", 0.3154, 0.0722, 0.8011]], "relaxed_in": "optB88-vdW", "starting_structure": "a measured one from the Crystallography Open Database", "before_relaxation": {"space_group": "P2_1/c", "cell": {"a": 7.715, "b": 9.784, "c": 7.059, "beta": 101.44}, "sites": [["Cs", "4e", 0.1556, 0.0738, 0.2877], ["Sb", "4e", 0.3987, 0.6651, 0.3505], ["S", "4e", 0.1885, 0.7451, 0.5447], ["S", "4e", 0.3118, 0.0662, 0.8022]]}}, "measured": ["Measured at an unlisted temperature: a = 7.715 Å, b = 9.784 Å, c = 7.059 Å and β = 101.44° (Doklady Akademii Nauk SSSR 251, 603, 1980; COD 1530125). The relaxed volume is 0.1% larger. In the measured cell, the relaxed fractional coordinates put every atom within 0.07 Å of its measured place."], "notes_on_the_results": {"notes": ["Relaxed CsSbS₂: space group P2_1/c, 16 atoms in the primitive cell, 32.69 Å³ per atom, 4.05 g/cm³", "Neighbours: Cs has 8 S at 3.56 to 3.95 Å and 1 Sb at 3.85 Å [1 more S at 4.46 Å]. Sb has 4 S (3 at 2.43 to 2.66 and 1 at 3.04 Å) [SbS₄, with angles of 88 to 175°]. S1 has 2 Sb at 2.49 and 2.66 Å (100° apart) and 4 Cs (1 at 3.56, 2 at 3.57 and 1 at 3.62 Å). S2 has 2 Sb at 2.43 and 3.04 Å (92° apart) and 4 Cs at 3.63 to 3.95 Å. The shortest Sb–Sb distance is 3.94 Å.", "Formation energy: −0.849 eV per atom, from bcc Cs (space group Im-3m), rhombohedral Sb (space group R-3m) and orthorhombic S₈ (space group Fddd).", "Magnetism: no moments survive from a start with parallel spins.", "Band gap (optB88-vdW): 1.75 eV, indirect, from a point near k = (0.06, 0, 0.34) to a point near k = (0.33, 0, 0). The least direct gap is 1.95 eV, at the zone-boundary point k = (0.5, 0, 0). Here k is in the reciprocal axes of the conventional cell."]}, "run_times": {"this_calculation": ["VASP, optB88-vdW single point, 2 runs (16 atoms): 78 s (12 k-points, spin-polarised, light settings) and 3.6 min (40 k-points) on 32 vCPUs.", "The learned potential PET-OMat, finite-difference Hessian to precondition DFT's relaxation (16 atoms): 9 s on 4 vCPUs (AMD EPYC).", "VASP, optB88-vdW relaxation (16 atoms, 12 k-points, 5 steps): 4.2 min on 32 vCPUs (AMD EPYC).", "VASP, optB88-vdW single point with band energies (16 atoms, 20 k-points, bands at 112 k-points): 8.4 min on 32 vCPUs (AMD EPYC).", "Together these used 9.4 vCPU-hours."]}}